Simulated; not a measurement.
{"material": "Fe(110) on C(0001) (graphite structure)", "family": "metal films on covalent crystals", "design": {"metal": "Fe(110)", "substrate": "graphite(0001)"}, "interface": "Fe(110) on C(0001) (graphite structure)", "metal_structure": "bcc", "model": "A clean film on a clean face, at 0 K. It is strained to a common cell with at least six of its atoms to a layer, and never to a smaller one or a multiple of that, even where the two lattices match, so it usually meets the face at many different sites. The work of adhesion is the work to part them, or twice the metal's surface energy if that is less. The contact angle follows from it by the Young–Dupré equation.", "method": "r²SCAN+rVV10 with PAW at 450 eV, in the DFT code. The learned potential PET-MAD searched for the face's reconstruction and the film's placing, and DFT relaxed the lowest that it found, with the ceramic's lower half held and the film's outer layers rigid. There is no dipole correction. The ceramic's surface energy is for a slab 50 Å thick, with four times the layers of the one under the film and all its atoms free, by r²SCAN+rVV10, with its own PAW datasets and a smooth cutoff centred on 450 eV, with a dipole correction and 0.05 eV of smearing. A slab half as thick gives the same within 1%. Each material's crystal, the ceramic's surface energy, the metal's and an insulator's band edges were calculated once beforehand, and aren't among this design's timed runs. The crystals and edges are from the DFT code, and a surface energy whose method isn't given above is from the DFT code.", "check_against_measurements": {"summary": "This method failed its check. The work of adhesion was compared with published wetting, mostly read at second hand. Nearly all is of liquid drops, whose works were divided by 0.78, the median ratio of the liquids' measured tensions to the calculated surface energies. On 27 pairs, changes were 0.65 J/m² off, where 0.45 was allowed and predicting none gives 0.61, and the values were 0.7 J/m² too high on average, perhaps because the measured faces were oxidised. Changes of metal on one crystal were 0.44 off, against 0.70, and changes of crystal 0.92, against 0.36. The angle was not scored, and the height and the barrier are unchecked. Only six of the listed crystals were compared, and no film of Sb, Bi or a compound.", "properties": {}}, "warnings": ["PET-MAD has no spin and distorts iron films, so this placing is little better than random. A defect left in the film can lower the work by about 0.25 J/m².", "The pair was screened for reactions by a potential with no spin, which can miss this metal's."], "caution": "Some of these results are doubtful; see the notes after them.", "work_of_adhesion_J_per_m2": 0.74, "work_to_part_J_per_m2": 0.74, "work_to_part_before_sides_relax_J_per_m2": 0.78, "work_to_part_by_PET_MAD_J_per_m2": 0.47, "given_back_as_sides_relax_J_per_m2": {"film": 0.02, "ceramic": 0.02}, "contact_angle_degrees": 138, "metal_surface_energy_J_per_m2": 2.84, "ceramic_surface_energy_mean_of_both_faces_J_per_m2": 0.22, "first_layer_above_highest_ceramic_atom_angstrom": 2.1, "first_layer_to_nearest_ceramic_atom": {"Fe–C": {"least_angstrom": 2.15, "mean_angstrom": 2.25, "film_atoms": 11, "film_atoms_near_the_least": 11, "near_means_within_angstrom": 0.35}}, "in_the_top_angstrom_of_a_cell_of_the_bare_face": "2 C", "area_angstrom2": 62.6, "film_principal_strains": [0.0265, -0.0373], "angle_as_laid_between_film_shortest_in_plane_bond_and_face_shortest_repeat_degrees": 13.9, "k_mesh": [4, 3, 1], "structure_relaxed_by_PET_MAD": {"cell_angstrom": [[-3.683, -6.379, 0.0], [7.365, -4.252, 0.0], [0.0, 0.0, 29.836]], "elements": ["C", "C", "C", "C", "C", "C", "C", "C", "C", "C", "C", "C", "C", "C", "C", "C", "C", "C", "C", "C", "C", "C", "C", "C", "C", "C", "C", "C", "C", "C", "C", "C", "C", "C", "C", "C", "C", "C", "C", "C", "C", "C", "C", "C", "C", "C", "C", "C", "C", "C", "C", "C", "C", "C", "C", "C", "C", "C", "C", "C", "C", "C", "C", "C", "C", "C", "C", "C", "C", "C", "C", "C", "C", "C", "C", "C", "C", "C", "C", "C", "C", "C", "C", "C", "C", "C", "C", "C", "C", "C", "C", "C", "C", "C", "C", "C", "Fe", "Fe", "Fe", "Fe", "Fe", "Fe", "Fe", "Fe", "Fe", "Fe", "Fe", "Fe", "Fe", "Fe", "Fe", "Fe", "Fe", "Fe", "Fe", "Fe", "Fe", "Fe", "Fe", "Fe", "Fe", "Fe", "Fe", "Fe", "Fe", "Fe", "Fe", "Fe", "Fe", "Fe", "Fe", "Fe", "Fe", "Fe", "Fe", "Fe", "Fe", "Fe", "Fe", "Fe"], "positions_angstrom": [[-1.264, -6.396, 5.5], [4.874, -8.522, 5.5], [2.418, -8.522, 5.5], [1.191, -6.396, 5.5], [-0.037, -4.269, 5.5], [6.101, -6.396, 5.5], [3.646, -6.396, 5.5], [2.418, -4.269, 5.5], [1.191, -2.143, 5.5], [7.329, -4.269, 5.5], [4.874, -4.269, 5.5], [3.646, -2.143, 5.5], [-0.037, -5.687, 5.5], [-1.264, -3.561, 5.5], [3.646, -7.813, 5.5], [2.418, -5.687, 5.5], [1.191, -3.561, 5.5], [-0.037, -1.434, 5.5], [4.873, -5.687, 5.5], [3.646, -3.561, 5.5], [2.418, -1.434, 5.5], [-2.492, -5.687, 5.5], [6.101, -3.561, 5.5], [1.191, -7.813, 5.5], [-1.228, -6.378, 9.065], [-2.455, -4.252, 9.065], [2.455, -8.505, 9.065], [1.228, -6.378, 9.065], [0.0, -4.252, 9.065], [-1.228, -2.126, 9.065], [3.683, -6.378, 9.065], [2.455, -4.252, 9.065], [1.228, -2.126, 9.065], [0.0, 0.0, 9.065], [4.91, -4.252, 9.065], [3.683, -2.126, 9.065], [-1.228, -4.961, 9.065], [4.91, -7.087, 9.065], [2.455, -7.087, 9.065], [1.228, -4.961, 9.065], [-0.0, -2.835, 9.065], [6.138, -4.961, 9.065], [3.683, -4.961, 9.065], [2.455, -2.835, 9.065], [1.228, -0.709, 9.065], [3.683, -9.213, 9.065], [4.91, -2.835, 9.065], [-0.0, -7.087, 9.065], [-1.227, -6.358, 13.082], [-2.454, -4.232, 13.083], [2.456, -8.484, 13.089], [1.228, -6.358, 13.083], [0.001, -4.232, 13.078], [-1.227, -2.106, 13.083], [3.683, -6.358, 13.084], [2.456, -4.232, 13.081], [1.228, -2.106, 13.08], [0.0, 0.02, 13.086], [4.911, -4.232, 13.089], [3.683, -2.106, 13.086], [0.001, -5.65, 13.081], [-1.227, -3.523, 13.08], [3.683, -7.776, 13.085], [2.456, -5.65, 13.082], [1.228, -3.524, 13.078], [0.0, -1.397, 13.083], [4.911, -5.65, 13.086], [3.684, -3.524, 13.086], [2.456, -1.397, 13.082], [-2.454, -5.65, 13.084], [6.138, -3.523, 13.089], [1.228, -7.776, 13.087], [-1.199, -6.222, 16.615], [-2.433, -4.089, 16.591], [2.489, -8.319, 16.675], [1.256, -6.203, 16.609], [0.032, -4.098, 16.548], [-1.2, -1.976, 16.624], [3.71, -6.204, 16.576], [2.49, -4.084, 16.562], [1.249, -1.978, 16.564], [-3.646, -6.214, 16.605], [4.957, -4.08, 16.706], [0.027, -8.333, 16.622], [-1.193, -4.8, 16.618], [4.946, -6.92, 16.614], [2.485, -6.901, 16.596], [1.257, -4.802, 16.572], [0.033, -2.687, 16.555], [6.169, -4.797, 16.673], [3.714, -4.79, 16.645], [2.488, -2.681, 16.552], [-2.439, -6.927, 16.579], [3.717, -9.037, 16.594], [1.268, -9.027, 16.703], [0.023, -6.926, 16.596], [8.944, -12.489, 18.822], [9.189, -14.948, 18.757], [6.678, -11.58, 18.624], [6.737, -14.2, 18.616], [7.293, -16.546, 18.63], [11.353, -12.632, 18.606], [4.271, -10.869, 18.65], [4.554, -13.251, 18.597], [8.581, -9.786, 18.736], [2.171, -13.118, 18.768], [6.218, -9.212, 18.741], [10.344, -11.525, 20.444], [10.624, -13.978, 20.43], [7.904, -11.164, 20.492], [8.156, -13.781, 20.488], [8.545, -16.242, 20.513], [5.216, -8.099, 20.512], [5.569, -10.569, 20.488], [5.935, -12.993, 20.452], [6.29, -15.475, 20.472], [3.603, -12.265, 20.453], [3.946, -14.799, 20.433], [8.84, -12.127, 22.318], [9.175, -14.64, 22.318], [6.497, -11.547, 22.318], [6.831, -14.06, 22.318], [7.166, -16.573, 22.318], [11.184, -12.707, 22.318], [4.153, -10.967, 22.318], [4.488, -13.48, 22.318], [8.505, -9.614, 22.318], [2.144, -12.9, 22.318], [6.162, -9.034, 22.318], [9.844, -11.161, 24.336], [10.179, -13.673, 24.336], [7.501, -10.581, 24.336], [7.836, -13.094, 24.336], [8.171, -15.606, 24.336], [4.823, -7.488, 24.336], [5.158, -10.001, 24.336], [5.492, -12.514, 24.336], [5.827, -15.026, 24.336], [3.149, -11.934, 24.336], [3.484, -14.446, 24.336]]}, "structure_relaxed_by_DFT": {"cell_angstrom": [[-3.683, -6.379, 0.0], [7.365, -4.252, 0.0], [0.0, 0.0, 29.836]], "elements": ["C", "C", "C", "C", "C", "C", "C", "C", "C", "C", "C", "C", "C", "C", "C", "C", "C", "C", "C", "C", "C", "C", "C", "C", "C", "C", "C", "C", "C", "C", "C", "C", "C", "C", "C", "C", "C", "C", "C", "C", "C", "C", "C", "C", "C", "C", "C", "C", "C", "C", "C", "C", "C", "C", "C", "C", "C", "C", "C", "C", "C", "C", "C", "C", "C", "C", "C", "C", "C", "C", "C", "C", "C", "C", "C", "C", "C", "C", "C", "C", "C", "C", "C", "C", "C", "C", "C", "C", "C", "C", "C", "C", "C", "C", "C", "C", "Fe", "Fe", "Fe", "Fe", "Fe", "Fe", "Fe", "Fe", "Fe", "Fe", "Fe", "Fe", "Fe", "Fe", "Fe", "Fe", "Fe", "Fe", "Fe", "Fe", "Fe", "Fe", "Fe", "Fe", "Fe", "Fe", "Fe", "Fe", "Fe", "Fe", "Fe", "Fe", "Fe", "Fe", "Fe", "Fe", "Fe", "Fe", "Fe", "Fe", "Fe", "Fe", "Fe", "Fe"], "positions_angstrom": [[-1.264, -6.396, 5.5], [4.874, -8.522, 5.5], [2.418, -8.522, 5.5], [1.191, -6.396, 5.5], [-0.037, -4.269, 5.5], [6.101, -6.396, 5.5], [3.646, -6.396, 5.5], [2.418, -4.269, 5.5], [1.191, -2.143, 5.5], [7.329, -4.269, 5.5], [4.874, -4.269, 5.5], [3.646, -2.143, 5.5], [-0.037, -5.687, 5.5], [-1.264, -3.561, 5.5], [3.646, -7.813, 5.5], [2.418, -5.687, 5.5], [1.191, -3.561, 5.5], [-0.037, -1.434, 5.5], [4.873, -5.687, 5.5], [3.646, -3.561, 5.5], [2.418, -1.434, 5.5], [-2.492, -5.687, 5.5], [6.101, -3.561, 5.5], [1.191, -7.813, 5.5], [-1.228, -6.378, 9.065], [-2.455, -4.252, 9.065], [2.455, -8.505, 9.065], [1.228, -6.378, 9.065], [0.0, -4.252, 9.065], [-1.228, -2.126, 9.065], [3.683, -6.378, 9.065], [2.455, -4.252, 9.065], [1.228, -2.126, 9.065], [0.0, 0.0, 9.065], [4.91, -4.252, 9.065], [3.683, -2.126, 9.065], [-1.228, -4.961, 9.065], [4.91, -7.087, 9.065], [2.455, -7.087, 9.065], [1.228, -4.961, 9.065], [0.0, -2.835, 9.065], [6.138, -4.961, 9.065], [3.683, -4.961, 9.065], [2.455, -2.835, 9.065], [1.228, -0.709, 9.065], [3.683, -9.213, 9.065], [4.91, -2.835, 9.065], [0.0, -7.087, 9.065], [-1.182, -6.374, 12.411], [-2.41, -4.248, 12.412], [2.501, -8.501, 12.407], [1.273, -6.375, 12.404], [0.045, -4.248, 12.41], [-1.182, -2.122, 12.412], [3.728, -6.374, 12.406], [2.5, -4.249, 12.407], [1.273, -2.122, 12.41], [0.046, 0.004, 12.414], [4.956, -4.248, 12.409], [3.728, -2.122, 12.408], [0.045, -5.666, 12.408], [-1.182, -3.539, 12.411], [3.728, -7.792, 12.412], [2.5, -5.666, 12.405], [1.273, -3.54, 12.409], [0.045, -1.413, 12.414], [4.956, -5.665, 12.41], [3.728, -3.539, 12.41], [2.5, -1.414, 12.413], [-2.409, -5.666, 12.414], [6.183, -3.539, 12.415], [1.273, -7.792, 12.411], [-1.165, -6.269, 15.744], [-2.384, -4.136, 15.772], [2.531, -8.37, 15.754], [1.292, -6.252, 15.692], [0.068, -4.149, 15.729], [-1.168, -2.013, 15.74], [3.748, -6.247, 15.698], [2.53, -4.13, 15.694], [1.281, -2.021, 15.749], [-3.612, -6.26, 15.765], [4.991, -4.125, 15.74], [0.066, -8.381, 15.743], [-1.159, -4.85, 15.713], [4.976, -6.959, 15.762], [2.524, -6.95, 15.717], [1.297, -4.849, 15.682], [0.062, -2.727, 15.742], [6.203, -4.839, 15.761], [3.754, -4.831, 15.718], [2.522, -2.722, 15.73], [-2.401, -6.977, 15.754], [3.759, -9.086, 15.746], [1.309, -9.082, 15.763], [0.06, -6.971, 15.712], [8.976, -12.293, 17.859], [9.248, -14.804, 17.906], [6.636, -11.633, 17.853], [6.878, -14.24, 17.846], [7.272, -16.732, 17.864], [11.309, -12.874, 17.874], [4.267, -11.072, 17.918], [4.549, -13.578, 17.867], [8.617, -9.738, 17.885], [2.229, -13.014, 17.877], [6.273, -9.15, 17.865], [9.941, -11.306, 19.905], [10.276, -13.812, 19.916], [7.603, -10.716, 19.899], [7.931, -13.236, 19.896], [8.264, -15.747, 19.913], [4.923, -7.627, 19.905], [5.263, -10.133, 19.916], [5.596, -12.641, 19.901], [5.927, -15.16, 19.905], [3.248, -12.063, 19.92], [3.589, -14.57, 19.908], [8.938, -12.261, 21.942], [9.273, -14.773, 21.942], [6.595, -11.681, 21.942], [6.93, -14.194, 21.942], [7.264, -16.706, 21.942], [11.282, -12.84, 21.942], [4.251, -11.101, 21.942], [4.586, -13.614, 21.942], [8.603, -9.748, 21.942], [2.242, -13.034, 21.942], [6.26, -9.168, 21.942], [9.943, -11.294, 23.96], [10.277, -13.807, 23.96], [7.599, -10.714, 23.96], [7.934, -13.227, 23.96], [8.269, -15.74, 23.96], [4.921, -7.622, 23.96], [5.256, -10.134, 23.96], [5.59, -12.647, 23.96], [5.925, -15.16, 23.96], [3.247, -12.067, 23.96], [3.582, -14.58, 23.96]]}, "notes_on_the_results": {"warnings": ["The ceramic itself would cleave for less than the work of adhesion, at 0.43 J/m².", "The film lies on a thinner slab than the surface energy is for, and wasn't tried on a thicker one.", "PET-MAD has no long-range dispersion, and widens the gaps between this crystal's layers. The lowest is held 6% too wide. DFT may have stopped before the upper ones closed, so a rise of the whole top layer isn't the film's doing, and the work to part may be a little low."]}, "run_times": ["search of a film's placings with PET-MAD (140 atoms): 174 s on 16 vCPUs (Intel Xeon).", "r²SCAN+rVV10 relaxation of a slab (140 atoms): 1,327 s on 60 vCPUs (Intel Xeon).", "r²SCAN+rVV10 relaxation of a slab, 4 runs (44 to 96 atoms): 75 to 309 s each on 16 vCPUs (AMD EPYC, Intel Xeon)."]}